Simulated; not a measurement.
{"formula": "KPbBiCl6", "space_group": "P-31c", "property": "relaxed structure and formation energy", "method": {"name": "r²SCAN+rVV10", "program": "dft"}, "notes": ["A learned potential took the relaxation's first steps, and DFT finished it. No distortion of lower symmetry was looked for, except any that an order of spins or orbitals brings, so the crystal may be unstable against one.", "The values with spin–orbit coupling rest on a further run, with no atom moved. All the others leave it out. In our tests on four compounds of Pb, formation energies lay 0.12 eV per atom below measured enthalpies on average without the coupling, and 0.03 below with it.", "The hull is built from a list of measured and predicted phases of these elements, in the same method. Most of those were relaxed by a learned potential and then loosely by DFT, which in a few left the potential's cell as it was.", "Without spin–orbit coupling, which lowers free atoms of Tl, Pb, Bi and Po, the cohesive energy is too high.", "The formation energy is relative to bcc K, fcc Pb, rhombohedral Bi and Cl₂ molecules.", "Our list of phases has no other structure of this formula, so none was compared.", "Without spin–orbit coupling, the gap in r²SCAN+rVV10 of a compound of Pb, Bi or Po can be far wider than the real one, as it is in PbTe and Bi₂Te₃.", "With spin–orbit coupling a gap in r²SCAN+rVV10 is usually too narrow, so it needn't be nearer the real one than the gap without."], "values": {"formation_energy_eV_per_atom": -1.527, "energy_above_hull_meV_per_atom": 50, "cohesive_energy_eV_per_atom": 3.13, "band_gap_eV": 3.71, "gap_is_direct": true, "least_direct_gap_eV": 3.71, "density_g_per_cm3": 3.78, "volume_Å3_per_atom": 32.57, "magnetic_order": "none", "formation_energy_with_spin_orbit_eV_per_atom": -1.441, "band_gap_with_spin_orbit_eV": 2.88, "least_direct_gap_with_spin_orbit_eV": 2.88, "dimensions_of_bonding": 3, "is_polar": false, "nearest_neighbours_Å": {"Bi–Cl": 2.72, "Pb–Cl": 2.89, "K–Cl": 3.1}, "neighbours": {"K": "6 Cl at 3.10 Å [KCl₆ octahedron, angles 85 to 95°]", "Pb": "6 Cl at 2.89 Å [PbCl₆ octahedron, angles 80 to 94°]", "Bi": "6 Cl at 2.72 Å [BiCl₆ octahedron, angles 86 to 93°]", "Cl": "1 Bi at 2.72 Å, 1 Pb at 2.89 Å and 1 K at 3.10 Å"}, "lowest_mixture_of_other_formulas": [{"formula": "K2BiCl5", "space_group": "Pnma", "share_of_atoms": 0.444, "formation_energy_eV_per_atom": -1.835, "structure_is_from": "Alexandria"}, {"formula": "PbCl2", "space_group": "Pnma", "share_of_atoms": 0.333, "formation_energy_eV_per_atom": -1.464, "structure_is_from": "the Materials Project"}, {"formula": "BiCl3", "space_group": "Cmc2_1", "share_of_atoms": 0.222, "formation_energy_eV_per_atom": -1.23, "structure_is_from": "our own calculations"}], "energy_above_that_mixture_meV_per_atom": 50}, "structure": {"cell": {"a": 7.292, "c": 12.729}, "sites": [["K", "2b", 0, 0, 0], ["Pb", "2c", "1/3", "2/3", 0.25], ["Bi", "2d", "2/3", "1/3", 0.25], ["Cl", "12i", 0.0181, 0.3712, 0.6273]], "relaxed_in": "r²SCAN+rVV10", "before_relaxation": {"source": "a calculated one from the Alexandria database", "space_group": "P-31c", "cell": {"a": 7.385, "c": 13.53}, "sites": [["K", "2b", 0, 0, 0], ["Pb", "2c", "1/3", "2/3", 0.25], ["Bi", "2d", "2/3", "1/3", 0.25], ["Cl", "12i", 0.0187, 0.3721, 0.634]]}}, "notes_on_the_results": {"notes": ["Through its 6 Cl, Pb shares edges with 3 Bi. Through its 6 Cl, Bi shares edges with 3 Pb. That count leaves out K.", "The relaxed crystal is itself among the listed phases, one from Alexandria.", "No moments survive from a start with parallel spins.", "The band gap is direct, at Γ."], "on_the_method": {"known_error": "On compounds with a large volume per atom in our tests, it missed measured formation enthalpies by 0.06 eV per atom and volumes by 1.7% on average. Its competing phases and elements may have used any of our builds. Put on one zero, their energies agreed within 0.13 meV per atom in nine of ten, but about one magnetic run in fifty ended in another state."}}, "run_times": {"relaxation_and_ground_state": ["The learned potential PET-MAD, first guess at the structure, which DFT may not use (18 atoms): 12 s on 4 vCPUs (Intel Xeon).", "r²SCAN+rVV10 single point, 2 runs (18 atoms): 9 s (32 k-points, spin-polarised) and 10 s (75 k-points) on 16 vCPUs.", "r²SCAN+rVV10 single point (18 atoms, 12 k-points): 8 s on 4 vCPUs (AMD EPYC).", "r²SCAN+rVV10 relaxation (18 atoms, 32 k-points, 6 steps): 14 s on 16 vCPUs (Intel Xeon).", "r²SCAN+rVV10 single point with band energies (18 atoms, 32 k-points, bands at 24 k-points): 12 s on 16 vCPUs (AMD EPYC).", "r²SCAN+rVV10 single point with band energies (18 atoms, 32 k-points, bands at 3 k-points): 17 s on 4 vCPUs (Intel Xeon).", "r²SCAN+rVV10+SOC single point with band energies, 2 runs (18 atoms, 12 k-points): 14 s (bands at 7 k-points) and 19 s (with a search for the band edges over many further k-points) on 16 vCPUs.", "Together these used 23 vCPU-minutes."]}}